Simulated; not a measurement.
{"formula": "C16H17NO3", "space_group": "P-1", "property": "Bader charges", "method": {"name": "r²SCAN+rVV10, with Bader's analysis of the density", "program": "our DFT code", "known_error": "In our tests on over 100 crystals, our DFT code's and VASP's mean charges of an element differed by 0.01 e in the median, and by about 0.3 e at most, in perchlorates, where our DFT code's match a calculation with all the electrons."}, "notes": ["Sites are numbered by element in the order of the structure's list, and are given only where an element's atoms differ by 0.05 e or more.", "A Bader charge is not an oxidation state: in a salt it's usually smaller, and in an alloy it also counts how the atoms share the space.", "Our own script averages the atoms' charges, and gives any maximum of the density on a bond between two like atoms of a non-metal or metalloid to those atoms.", "The remaining notes are on the crystal's structure and ground state.", "In a crystal of molecules, the gap in r²SCAN+rVV10 was typically 35 to 45% narrower than by G₀W₀ in our tests."], "structure": {"cell": {"a": 5.934, "b": 9.353, "c": 11.922, "alpha": 93.5, "beta": 97.86, "gamma": 102.33}, "sites": [["C", "2i", 0.0231, 0.2508, 0.4863], ["C", "2i", 0.1025, 0.8812, 0.5971], ["C", "2i", 0.145, 0.6956, 0.4439], ["C", "2i", 0.2422, 0.4876, 0.8624], ["C", "2i", 0.3056, 0.8442, 0.6745], ["C", "2i", 0.3035, 0.3644, 0.1599], ["C", "2i", 0.3205, 0.9967, 0.8491], ["C", "2i", 0.324, 0.1768, 0.007], ["C", "2i", 0.3277, 0.7868, 0.0845], ["C", "2i", 0.3508, 0.6171, 0.9294], ["C", "2i", 0.3545, 0.6656, 0.5207], ["C", "2i", 0.3649, 0.4326, 0.7854], ["C", "2i", 0.4087, 0.4942, 0.2258], ["C", "2i", 0.4233, 0.3065, 0.0807], ["C", "2i", 0.4411, 0.1307, 0.9263], ["C", "2i", 0.4776, 0.7992, 0.6035], ["H", "2i", 0.016, 0.0819, 0.351], ["H", "2i", 0.0535, 0.5964, 0.3889], ["H", "2i", 0.1032, 0.3401, 0.4387], ["H", "2i", 0.0697, 0.429, 0.8736], ["H", "2i", 0.166, 0.2227, 0.5423], ["H", "2i", 0.1285, 0.3046, 0.1666], ["H", "2i", 0.174, 0.9733, 0.5501], ["H", "2i", 0.1503, 0.1149, 0.014], ["H", "2i", 0.2053, 0.7788, 0.387], ["H", "2i", 0.2359, 0.7518, 0.7217], ["H", "2i", 0.2834, 0.3296, 0.7346], ["H", "2i", 0.2954, 0.5733, 0.5701], ["H", "2i", 0.3149, 0.5408, 0.2851], ["H", "2i", 0.3755, 0.2249, 0.3411], ["H", "2i", 0.4212, 0.9696, 0.2475], ["H", "2i", 0.4523, 0.1085, 0.4439], ["H", "2i", 0.4776, 0.632, 0.4701], ["O", "2i", 0.1368, 0.9189, 0.8688], ["O", "2i", 0.2074, 0.812, 0.1552], ["O", "2i", 0.2327, 0.6657, 0.0083], ["N", "2i", 0.4191, 0.9672, 0.7577]], "relaxed_in": "r²SCAN+rVV10", "starting_structure": "a measured one from the Crystallography Open Database"}, "values": {"mean_charges_e": {"C": 0.25, "H": 0.06, "O": -1.21, "N": -1.31}, "charges_of_unlike_sites_e": {"C1": 0.02, "C2": 0.01, "C3": 0.02, "C4": 0.0, "C5": 0.4, "C6": -0.03, "C7": 1.54, "C8": -0.01, "C9": 1.53, "C10": 0.47, "C11": 0.02, "C12": -0.04, "C13": -0.03, "C14": 0.03, "C15": -0.02, "C16": 0.02, "H1": 0.02, "H2": -0.01, "H3": -0.01, "H4": 0.13, "H5": -0.01, "H6": 0.12, "H7": -0.01, "H8": 0.17, "H9": 0.0, "H10": 0.03, "H11": 0.06, "H12": 0.0, "H13": 0.05, "H14": 0.02, "H15": 0.49, "H16": -0.02, "H17": 0.0, "O1": -1.24, "O2": -1.22, "O3": -1.17}, "mean_basin_volumes_Å3": {"C": 8.7, "H": 6.4, "O": 16.5, "N": 14.1}}, "ground_state": {"method": "r²SCAN+rVV10", "program": "our DFT code", "energy_above_hull_meV_per_atom": 146, "magnetic_order": "none"}, "run_times": {"this_property": ["Our DFT code, r²SCAN+rVV10 single point with Bader charges (74 atoms, 72 k-points): 64 s on 16 vCPUs (Intel Xeon)."]}}